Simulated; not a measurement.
{"formula": "NbRu2Pt", "space_group": "P4/mmm", "property": "relaxed structure and formation energy", "method": {"name": "r²SCAN", "program": "dft", "known_error": "On alloys and other crystals with few anions or none in our tests, it missed measured formation enthalpies by 0.05 eV per atom and volumes by 1.5% on average. Its competing phases and elements may have used one too. Put on one zero, their energies agreed within 0.13 meV per atom in nine of ten, but about one magnetic run in fifty ended in another state."}, "notes": ["A learned potential took the relaxation's first steps, and DFT finished it. No distortion of lower symmetry was looked for, except any that an order of spins or orbitals brings, so the crystal may be unstable against one.", "The values with spin–orbit coupling rest on a further run, with no atom moved. All the others leave it out.", "The hull is built from a list of measured and predicted phases of these elements, in the same method. Most of those were relaxed by a learned potential and then loosely by DFT, which in a few left the potential's cell as it was.", "In our tests the cohesive energies of 22 transition metals missed by 0.4 eV per atom on average, and a compound carries its elements' errors in proportion.", "The states at the Fermi level are averaged over about 0.1 eV.", "The formation energy is relative to bcc Nb, hcp Ru and fcc Pt.", "Our list of phases has no other structure of this formula, so none was compared."], "structure": {"cell": {"a": 3.918, "c": 3.848}, "sites": [["Nb", "1a", 0, 0, 0], ["Ru", "2e", 0, 0.5, 0.5], ["Pt", "1c", 0.5, 0.5, 0]], "relaxed_in": "r²SCAN", "before_relaxation": {"source": "a calculated one from the Alexandria database", "space_group": "P4/mmm", "cell": {"a": 3.954, "c": 3.872}, "sites": [["Nb", "1a", 0, 0, 0], ["Ru", "2e", 0, 0.5, 0.5], ["Pt", "1c", 0.5, 0.5, 0]]}}, "values": {"formation_energy_eV_per_atom": -0.442, "energy_above_hull_meV_per_atom": 0, "cohesive_energy_eV_per_atom": 6.62, "band_gap_eV": 0.0, "states_at_fermi_level_per_eV_per_atom": 0.69, "unenhanced_sommerfeld_coefficient_mJ_per_K2_per_mol_of_atoms": 1.64, "density_g_per_cm3": 13.78, "volume_Å3_per_atom": 14.77, "magnetic_order": "none", "formation_energy_with_spin_orbit_eV_per_atom": -0.442, "band_gap_with_spin_orbit_eV": 0.0, "states_at_fermi_level_with_spin_orbit_per_eV_per_atom": 0.69, "dimensions_of_bonding": 3, "is_polar": false, "nearest_neighbours_Å": {"Nb–Ru": 2.75, "Ru–Pt": 2.75}, "neighbours": {"Nb": "8 Ru at 2.75 Å and 4 Pt at 2.77 Å [cuboctahedron]", "Ru": "4 Nb at 2.75 Å, 4 Pt at 2.75 Å and 4 Ru at 2.77 Å [cuboctahedron]", "Pt": "8 Ru at 2.75 Å and 4 Nb at 2.77 Å [cuboctahedron]"}, "shortest_distances_of_other_pairs_Å": {"Nb–Nb": 3.85, "Pt–Pt": 3.85}, "lowest_mixture_of_other_formulas": [{"formula": "NbRuPt", "space_group": "Cmmm", "share_of_atoms": 0.75, "formation_energy_eV_per_atom": -0.571, "structure_is_from": "our own calculations"}, {"formula": "Ru", "share_of_atoms": 0.25}], "energy_above_that_mixture_meV_per_atom": -14}, "notes_on_the_results": {"notes": ["The relaxed crystal is itself among the listed phases, one from Alexandria.", "No lower state came from starting with parallel or opposed spins."]}, "run_times": {"relaxation_and_ground_state": ["The learned potential PET-MAD, first guess at the structure, which DFT may not use (4 atoms): 11 s on 4 vCPUs (AMD EPYC).", "r²SCAN single point, 16 runs: from 7 s (4 atoms, 588 k-points, light settings) to 23 s (8 atoms, 300 k-points, spin-polarised, light settings) on 4 vCPUs (AMD EPYC), summing to 3.4 min.", "r²SCAN relaxation (4 atoms, 600 k-points, 4 steps): 11 s on 4 vCPUs (AMD EPYC).", "r²SCAN relaxation (4 atoms, 3,528 k-points, 4 steps): 8 s on 16 vCPUs (AMD EPYC).", "r²SCAN single point with band energies (4 atoms, 686 k-points, bands at 333 k-points): 13 s on 4 vCPUs (AMD EPYC).", "r²SCAN single point with density of states (4 atoms, 2,304 k-points): 14 s on 4 vCPUs (AMD EPYC).", "r²SCAN+SOC single point with density of states (4 atoms, 2,304 k-points): 20 s on 16 vCPUs (AMD EPYC).", "Together these used 24 vCPU-minutes."]}}